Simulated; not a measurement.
{"formula": "ScRhIrZn", "space_group": "F-43m", "property": "plasma frequency and Fermi velocity", "method": {"name": "r²SCAN", "program": "The DFT code and BoltzTraP2 26.3.1", "known_error": "In our tests on 28 metals, its plasma frequencies missed the measured ones by 13% in the median and were mostly too high, most of all in the magnets Fe and FeSn, at 1.7 and 2.6 times the measured."}, "notes": ["BoltzTraP2 interpolated the bands from 120 irreducible k-points. The sums over the Fermi surface are at 300 K, without spin–orbit coupling. The plasma frequency is Drude's, unscreened. All electrons are taken to have one mean free path λ, which isn't calculated. Correlations that make electrons heavier are left out."], "structure": {"cell": {"a": 6.203}, "sites": [["Sc", "4a", 0, 0, 0], ["Rh", "4c", 0.25, 0.25, 0.25], ["Ir", "4d", 0.75, 0.75, 0.75], ["Zn", "4b", 0.5, 0.5, 0.5]], "relaxed_in": "r²SCAN", "starting_structure": "a calculated one from the Alexandria database"}, "values": {"plasma_frequency_eV": 6.14, "rms_fermi_velocity_1e5_m_per_s": 6.97, "resistivity_times_mean_free_path_1e-16_ohm_m2": 9.37}, "ground_state": {"method": "r²SCAN", "program": "dft", "energy_above_hull_meV_per_atom": 47, "magnetic_order": "none"}, "notes_on_the_results": {"notes": ["On their own k-mesh, these sums have 0.44 states per eV and atom at the Fermi level."]}, "run_times": {"this_property": ["r²SCAN single point with band energies, 3 runs (4 atoms, 9×9×9 k-mesh): from 4 s (bands at 56 k-points) to 13 s (bands at 320 k-points) on 4 vCPUs, summing to 24 s.", "BoltzTraP2, band interpolation and Boltzmann transport, 2 runs (4 atoms, 3 bands): 10 s (120 irreducible k-points) and 11 s (56 irreducible k-points) on 4 vCPUs (Intel Xeon).", "Together these used 3.0 vCPU-minutes."]}}